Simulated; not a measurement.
{"subject": "Diffusion of one Ti adatom on Os(0001)", "series": ["Adatoms on Os(0001), in which the adatom changes", "Ti adatoms on metals' close-packed faces, in which the substrate's metal changes"], "substrate": "The cell has Os₆₄ and one adatom, in 10.92 × 10.92 Å at 60°, and is 22.0 Å high. It was cut from the hcp crystal (a = 2.731 Å in r²SCAN+rVV10, and r²SCAN+rVV10's c/a of 1.578), with close-packed rows along x, and its lowest 32 atoms are held. The clean slab was relaxed in each semilocal method, also from one random shake, which found nothing lower by over 0.02 eV. No other reconstruction was tried, whatever the real face does.", "method": {"r²SCAN+rVV10": "Plane-wave PAW in the DFT code, with a cutoff of 570 eV (the middle of a smooth one), 3 × 3 k-points centred on Γ, Gaussian smearing of 0.15 eV extrapolated to zero, and a dipole correction. Sites and saddles were run without spin, unless a test of each found a lower magnetic state. Each site and saddle is converged to 0.03 eV/Å on DFT's own forces, and each saddle's DFT curvature along its path is negative or nearly zero, unless a doubt says otherwise. Forces had an SCF tolerance of 1e-6 eV an atom, which is looser than the default. Each energy had the default, and the program's search for lower electronic states.", "PBEsol": "Converged in the same way at its own lattice constant (-0.1%), with a cutoff of 420 eV. Its points began at r²SCAN+rVV10's, and it had no search of its own for other sites or paths.", "RPBE": "Converged in the same way at its own lattice constant (+1.2%), with a cutoff of 420 eV. Its points began at r²SCAN+rVV10's, and it had no search of its own for other sites or paths.", "search": "The learned potential PET-MAD-S v1.6.0, corrected to this case's 14 r²SCAN+rVV10 points, proposed the structures. From 6 unlike places it found 2 sites and traced 2 paths between sites, and 1 exchange with one surface atom, of which DFT followed the lowest if it came within about 0.6 eV of the hops. Every energy here is DFT's, but which sites a saddle joins, and the stability of each point in other directions, rest on that corrected potential. An exchange that DFT didn't follow can still end far below the adatom's lowest site.", "left_out": "The energies have no zero-point or thermal part, and no spin–orbit coupling. The cell is neutral, and the surface has no defects but those named."}, "known_errors": ["Against 87 measured barriers on flat faces, mostly of metals, r²SCAN+rVV10's median error is 26% (0.08 eV), more often too high than too low, which misses our mark of 20%. Between cases that share an adatom or a substrate and differ by over 0.1 eV, it has the right order in 169 of 186 pairs, with a mean error of 47% of the mean difference. The measurements have errors too, and those of different laboratories sometimes differ severalfold. On the 67 that all three have, the median errors are 25% in r²SCAN+rVV10, 26% in PBEsol and 19% in RPBE.", "Against 26 measured adsorption energies of metal atoms, nearly all on metals, r²SCAN+rVV10's median error is 26% (0.53 eV; always guessing the measured median gives 15%), and it binds too strongly in 21. That misses our mark of 10%.", "A harder search from other starts, begun on another potential, was made for 24 random cases of this sort. It changed none of 31 barriers by over 0.03 eV, and 2 more had a value in only one of the searches. Rearranged structures are only met by chance, and it met one over 0.1 eV below the usual search's lowest in 1 of those cases. In one its lowest site was 1.6 eV (20%) higher.", "In 15 random cases on flat metals, two more layers with a finer k-mesh and more vacuum changed barriers by a mean of 0.01 eV (2% of their mean size) and at most 0.03 eV, and adsorption energies by a mean of 0.04 eV (1% or less of their mean size) and at most 0.14 eV. In 1 case the larger cell gave no barrier. In one more the two cells' lowest sites were unlike structures, 2.8 eV apart.", "In 11 random cases on flat metals, a wider cell changed barriers by a mean of 0.01 eV (3% of their mean size) and at most 0.07 eV, and adsorption energies by a mean of 0.04 eV (1% of their mean size) and at most 0.11 eV. In one more the two cells' lowest sites were unlike structures, 1.1 eV apart."], "meanings": "An adsorption energy is from the clean slab and the free atom, and is negative where the atom binds. A barrier for hopping is the highest saddle on the lowest route that was found from the adatom's lowest site to a copy of it, less that site's energy. A structure counts as rearranged, and not as a site, if an atom of the slab has left its place, or if the adatom lies over 2 Å below where it would touch the slab from above (by covalent radii).", "energies_eV": {"barrier for hopping, in the easiest direction": {"r²SCAN+rVV10": 0.44, "PBEsol": 0.42, "RPBE": 0.396}, "adsorption energy": {"r²SCAN+rVV10": -6.041, "PBEsol": -6.836, "RPBE": -5.772}}, "agreement_between_methods": ["The barrier for hopping spans 0.044 eV among these 3 methods, or 11% of their mean size.", "The adsorption energy spans 1.064 eV among these 3 methods, or 17% of their mean size.", "They agree on the sign of each energy that more than one of them gives."], "rates_per_second": {"about": "At 25, 100, 250 and 400 °C, for crossing one copy of that saddle from the site that its barrier counts from, by transition-state theory with no tunnelling or recrossing. Every method takes r²SCAN+rVV10's prefactors, which treat the adatom alone, on a held slab, as a quantum harmonic oscillator. The prefactors haven't been checked against measurements, and an error of 0.1 eV in a barrier changes a rate 49-fold at 25 °C and 5.6-fold at 400 °C.", "hopping, in the easiest direction": {"prefactor": "3.7e12, 3.6e12, 3.6e12, 3.6e12 (from vibrations of 4.2, 4.2 and 9.5 THz at the site, and 4.9 and 9.3 THz across the saddle)", "r²SCAN+rVV10": "1.3e5, 4.2e6, 2.1e8, 1.8e9", "PBEsol": "2.9e5, 7.7e6, 3.3e8, 2.6e9", "RPBE": "7.4e5, 1.6e7, 5.6e8, 3.9e9", "fastest_over_slowest": "5.5, 3.9, 2.7, 2.1"}}, "routes_in_r²SCAN+rVV10": {"barrier for hopping, in the easiest direction": "Routes of this height span the whole plane. On the corrected potential one of them has 2 moves, of 1.6 and 1.6 Å, and advances by (-1.4, 2.4) Å."}, "sites_and_saddles_in_r²SCAN+rVV10": {"lowest site": {"place": "an hcp hollow (above an atom of the second layer)", "nearest_neighbours_A": "3 Os at 2.45", "height_over_the_clean_slab's_outermost_atom_A": 1.85, "most_displaced_atom_of_the_slab": "Os, by 0.10 Å", "adatom's_Bader_charge_e": 1.21, "adatom's_Hirshfeld_moment_muB": 0.0, "change_in_the_work_function_eV": -1.08, "atoms_around_the_adatom_A": "Ti 0.00 0.00 0.00; Os 0.00 1.66 -1.80; Os -1.44 -0.83 -1.80; Os 1.44 -0.83 -1.80; Os -2.74 1.58 -1.84; Os 2.74 1.58 -1.84; Os 0.00 -3.17 -1.84; Os 0.00 0.00 -3.95"}, "saddle of the hop": {"energy_over_the_lowest_site_eV": 0.44, "place": "0.2 Å from a bridge", "nearest_neighbours_A": "2 Os at 2.37, 1 Os at 2.79", "height_over_the_clean_slab's_outermost_atom_A": 1.89, "most_displaced_atom_of_the_slab": "Os, by 0.10 Å", "adatom's_Bader_charge_e": 1.21, "adatom's_Hirshfeld_moment_muB": 0.0, "change_in_the_work_function_eV": -1.1, "adatom's_rough_share_of_the_motion_along_the_path": 0.96, "atoms_around_the_adatom_A": "Ti 0.00 0.00 0.00; Os 1.45 0.23 -1.85; Os -1.45 0.23 -1.85; Os 0.00 -2.11 -1.81; Os 0.00 2.64 -1.84; Os 2.73 -2.12 -1.89; Os -2.74 -2.12 -1.89; Os 0.00 1.04 -3.98"}, "other site 1": {"energy_over_the_lowest_site_eV": 0.38, "place": "an fcc hollow (above no atom of the second layer)", "nearest_neighbours_A": "3 Os at 2.46", "height_over_the_clean_slab's_outermost_atom_A": 1.9, "most_displaced_atom_of_the_slab": "Os, by 0.07 Å", "adatom's_Bader_charge_e": 1.22, "adatom's_Hirshfeld_moment_muB": 0.0, "change_in_the_work_function_eV": -1.1, "atoms_around_the_adatom_A": "Ti 0.00 0.00 0.00; Os -1.40 0.81 -1.85; Os 1.41 0.81 -1.85; Os 0.00 -1.62 -1.85; Os 0.00 3.17 -1.89; Os -2.74 -1.59 -1.89; Os 2.75 -1.59 -1.89"}}, "clean_surface": {"work_function_eV": {"r²SCAN+rVV10": 5.48, "PBEsol": 5.47, "RPBE": 5.2}, "top_layer's_d_band_centre_from_the_Fermi_level_eV": {"r²SCAN+rVV10": {"Os": -1.7}}}, "free_atom": {"moment_muB": {"r²SCAN+rVV10": 4.0, "PBEsol": 4.0, "RPBE": 3.7}, "note": "Each is that method's lowest state, while the real atom has 2 unpaired electrons (by ASE's table)."}, "run_times": ["r²SCAN+rVV10 relaxation of a bulk metal in the DFT code (2 atoms): 18 s on 8 vCPUs (AMD EPYC).", "r²SCAN+rVV10 relaxation of a clean slab (64 atoms): 483 s on 16 vCPUs (AMD EPYC).", "search for sites and paths on the learned potential PET-MAD-S v1.6.0 (65 atoms): 235 s on 8 vCPUs (AMD EPYC).", "r²SCAN+rVV10 single points that steer the search in the DFT code, 3 runs (65 atoms): 17 to 22 s each on one H100.", "search for sites and paths on the learned potential PET-MAD-S v1.6.0, corrected to the DFT points so far, 2 runs (65 atoms): 186 to 207 s each on 8 vCPUs (AMD EPYC).", "r²SCAN+rVV10 points that settle a minimum, and its search for lower states, in the DFT code, 2 runs (65 atoms): 50 s each on one H100.", "r²SCAN+rVV10 points that settle a saddle, and its search for lower states, in the DFT code (65 atoms): 71 s on one H100.", "r²SCAN+rVV10 single point of a clean slab, with the search for lower states, in the DFT code (64 atoms): 1,715 s on 16 vCPUs (Intel Xeon).", "r²SCAN+rVV10 states of a free atom in the DFT code (1 atoms): 54 s on 8 vCPUs (AMD EPYC).", "r²SCAN+rVV10 single points for the adatom's vibrations in the DFT code, 2 runs (65 atoms): 23 to 32 s each on one H100.", "PBEsol relaxation of a bulk metal in the DFT code (2 atoms): 9 s on 8 vCPUs (AMD EPYC).", "PBEsol relaxation of a clean slab, 2 runs (64 atoms): 23 to 319 s each on 16 vCPUs (AMD EPYC).", "PBEsol single point of a clean slab, with the search for lower states, in the DFT code (64 atoms): 318 s on 16 vCPUs (AMD EPYC).", "PBEsol states of a free atom in the DFT code (1 atoms): 24 s on 8 vCPUs (AMD EPYC).", "PBEsol points that settle a minimum, and its search for lower states, in the DFT code (65 atoms): 37 s on one H100.", "PBEsol points that settle a saddle, and its search for lower states, in the DFT code (65 atoms): 29 s on one H100.", "RPBE relaxation of a bulk metal in the DFT code (2 atoms): 9 s on 8 vCPUs (AMD EPYC).", "RPBE relaxation of a clean slab, 2 runs (64 atoms): 32 to 323 s each on 16 vCPUs (AMD EPYC).", "RPBE single point of a clean slab, with the search for lower states, in the DFT code (64 atoms): 361 s on 16 vCPUs (AMD EPYC).", "RPBE states of a free atom in the DFT code (1 atoms): 65 s on 8 vCPUs (AMD EPYC).", "RPBE points that settle a minimum, and its search for lower states, in the DFT code (65 atoms): 27 s on one H100.", "RPBE points that settle a saddle, and its search for lower states, in the DFT code (65 atoms): 29 s on one H100."]}